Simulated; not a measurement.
{"formula": "Ag2GeSiTe4", "space_group": "Fmm2", "property": "Raman spectrum", "method": {"name": "harmonic modes at Γ, from force constants by displacements in r²SCAN+rVV10, and Born charges and Raman tensors by perturbation theory in r²SCAN, with Placzek's formula for a powder's areas at 532 nm and 300 K, off resonance", "program": "The DFT code, with our own scripts for the modes, their symmetries and their areas", "known_error": "In our tests on 40 insulators, half of 110 measured Raman lines were met within 1.4%, and nine in ten within 7%."}, "notes": ["Strongest means of largest area. Widths aren't calculated, and a narrow line may stand taller.", "Only a few kinds of bond are examined in naming a mode's motion, so it may also stretch others.", "Stability away from Γ wasn't calculated.", "The values leave out spin–orbit coupling.", "The remaining notes are on the crystal's structure and ground state.", "The ground state's two gaps alone don't show whether spin–orbit coupling has inverted the bands.", "r²SCAN+rVV10 puts Cu's and Ag's filled d levels too high, so such a compound's gap is typically 0.6 to 1.1 eV too narrow, and can close."], "caution": "Some of these results are doubtful; see the notes after them.", "structure": {"cell": {"a": 8.201, "b": 9.843, "c": 11.857}, "sites": [["Ag", "8b", 0.25, 0.25, 0], ["Ge", "4a", 0, 0, 0.2319], ["Si", "4a", 0, 0, 0.7604], ["Te", "8c", 0, 0.2222, 0.6589], ["Te", "8d", 0.2497, 0, 0.8922]], "relaxed_in": "r²SCAN+rVV10", "starting_structure": "a calculated one from the Alexandria database"}, "values": {"lines_allowed_by_symmetry": 21, "strongest_line_cm-1": null, "strongest_line_percent_of_area": null, "strongest_line_efficiency_1e-9_per_cm_per_sr": null, "total_efficiency_1e-9_per_cm_per_sr": null, "lines": [{"frequency_cm-1": 30, "symmetry": "B1", "area_percent_of_strongest": null, "kinetic_energy_and_motion": "Te 48%, Ag 29%, Ge 21%"}, {"frequency_cm-1": 38, "symmetry": "B2", "area_percent_of_strongest": null, "kinetic_energy_and_motion": "Te 50%, Ag 42%"}, {"frequency_cm-1": 41, "symmetry": "A2", "area_percent_of_strongest": null, "kinetic_energy_and_motion": "Ag 72%, Te 28%"}, {"frequency_cm-1": 52, "symmetry": "B2", "area_percent_of_strongest": null, "kinetic_energy_and_motion": "Ag 60%, Te 33%"}, {"frequency_cm-1": 63, "symmetry": "B1", "area_percent_of_strongest": null, "kinetic_energy_and_motion": "Te 47%, Ag 47%"}, {"frequency_cm-1": 72, "symmetry": "A1", "area_percent_of_strongest": null, "kinetic_energy_and_motion": "Te 60%, Ge 30%"}, {"frequency_cm-1": 99, "symmetry": "A1", "area_percent_of_strongest": null, "kinetic_energy_and_motion": "Te 85%"}, {"frequency_cm-1": 105, "symmetry": "B1", "area_percent_of_strongest": null, "kinetic_energy_and_motion": "Ag 58%, Te 36%"}, {"frequency_cm-1": 107, "symmetry": "A1", "area_percent_of_strongest": null, "kinetic_energy_and_motion": "Ag 56%, Te 43%"}, {"frequency_cm-1": 114, "symmetry": "B2", "area_percent_of_strongest": null, "kinetic_energy_and_motion": "Ge 76%, Te 23%"}, {"frequency_cm-1": 117, "symmetry": "A2", "area_percent_of_strongest": null, "kinetic_energy_and_motion": "Te 99%"}, {"frequency_cm-1": 121, "symmetry": "B2", "area_percent_of_strongest": null, "kinetic_energy_and_motion": "Te 66%, Ag 32%"}, {"frequency_cm-1": 126, "symmetry": "B1", "area_percent_of_strongest": null, "kinetic_energy_and_motion": "Te 54%, Ag 38%"}, {"frequency_cm-1": 143, "symmetry": "B2", "area_percent_of_strongest": null, "kinetic_energy_and_motion": "Te 58%, Ag 39%"}, {"frequency_cm-1": 148, "symmetry": "A2", "area_percent_of_strongest": null, "kinetic_energy_and_motion": "Te 72%, Ag 28%"}, {"frequency_cm-1": 148, "symmetry": "B1", "area_percent_of_strongest": null, "kinetic_energy_and_motion": "Ge 56%, Te 42%"}, {"frequency_cm-1": 149, "symmetry": "A1", "area_percent_of_strongest": null, "kinetic_energy_and_motion": "Te 91%"}, {"frequency_cm-1": 174, "symmetry": "A1", "area_percent_of_strongest": null, "kinetic_energy_and_motion": "Ge 52%, Te 47%"}, {"frequency_cm-1": 301, "symmetry": "B1", "area_percent_of_strongest": null, "kinetic_energy_and_motion": "Si 88%; stretches Si–Te"}, {"frequency_cm-1": 336, "symmetry": "A1", "area_percent_of_strongest": null, "kinetic_energy_and_motion": "Si 86%; stretches Si–Te"}, {"frequency_cm-1": 356, "symmetry": "B2", "area_percent_of_strongest": null, "kinetic_energy_and_motion": "Si 90%; stretches Si–Te"}], "optical_modes_by_where_symmetry_allows_them": {"Raman": "3A2", "Raman and infrared": "6A1 + 6B1 + 6B2"}, "mean_electronic_permittivity": null}, "ground_state": {"method": "r²SCAN+rVV10", "program": "dft", "energy_above_hull_meV_per_atom": 72, "magnetic_order": "none"}, "notes_on_the_results": {"notes": ["In r²SCAN+rVV10 the crystal has almost no gap, so any laser would be in resonance.", "In r²SCAN+rVV10 the least direct gap is only 0.22 eV, under our limit of 0.3 eV, below which the response to a field may not be converged.", "In r²SCAN+rVV10 the least direct gap is only 0.22 eV, under our limit of 0.7 eV, below which a response of third order depends strongly on the gap, and may not be converged. So the lines' areas, the permittivity and any longitudinal frequency are unsettled, and nothing that rests on them counts as a value.", "Its lines under 50 cm⁻¹ aren't counted among the strongest, in the shares or in the efficiencies. They lie close to the laser's own line, and their areas go nearly as the inverse square of an unsure frequency. As calculated, and in percent of the strongest line above 50 cm⁻¹, those areas are under 1 at 30, 1 at 38 and under 1 at 41 cm⁻¹.", "By the unsettled areas, the line of largest area above 50 cm⁻¹, at 99 cm⁻¹ and of symmetry A1, has an efficiency of 410837 × 10⁻⁹ per cm and steradian, and 58% of the area of all the transverse lines above 50 cm⁻¹. Together, they have 708521 × 10⁻⁹ per cm and steradian.", "In the vibration at 99 cm⁻¹, with the largest move of an atom taken as 0.1 Å, the first-order changes of length include 0.00 to +0.03 Å for Si–Te (2.50 to 2.58 Å long, and changing most at 2.50), −0.02 to +0.05 Å for Ag–Te (2.77 to 2.80 Å long, and changing most at 2.77) and −0.11 to −0.03 Å for Ge–Te (2.80 to 2.87 Å long, and changing most at 2.87).", "For the three strongest lines above 50 cm⁻¹ by the unsettled areas, the sites with at least 15% of the kinetic energy are: Te1 (61%) and Te2 (24%) in the A1 line at 99 cm⁻¹; Ag (56%) and Te1 (31%) in the A1 line at 107 cm⁻¹; Te1 (46%) and Te2 (45%) in the A1 line at 149 cm⁻¹. An element's sites are numbered in the structure's order.", "With a least direct gap of only 0.22 eV in r²SCAN+rVV10, the Raman strengths are rough, and in our test a gap of 1.2 eV gave ZnO the wrong strongest line. They grow fast as a gap narrows, so any error in the gap shows in them, and a laser of 2.33 eV that is near the real gap, or above it, gives other strengths, by resonance.", "Polar modes are given at their transverse frequencies, with only the Raman area that is scattered within about 15 cm⁻¹ of those. Their longitudinal and oblique waves scatter at other frequencies, up to 363 cm⁻¹, and are left out of the lines, the total and the shares."]}, "run_times": {"this_property": ["r²SCAN+rVV10 finite-difference Γ-point phonons with their ground state, 2 runs (8 atoms): 2.9 min (192 k-points) and 14 min (9×9×9 k-mesh) on 16 vCPUs (Intel Xeon).", "r²SCAN DFPT permittivity and Born charges with their ground state (8 atoms, 192 k-points, 864-point k-mesh for the density and further k-points of its own for the field's response): 12 min on 16 vCPUs (Intel Xeon).", "r²SCAN DFPT Raman tensors and χ⁽²⁾ with their ground state (8 atoms, 4×4×4 k-mesh, 7×7×7 k-mesh for the density and further k-points of its own for the field's response): 3.7 h on 16 vCPUs (Intel Xeon).", "Together these used 67 vCPU-hours."]}}